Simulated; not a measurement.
{"formula": "Na3Pa2ZrSe6", "space_group": "C2/m", "property": "relaxed structure and formation energy", "method": {"name": "r²SCAN", "program": "dft", "known_error": "On compounds of Pa to Cm in our tests, with or without rVV10, it missed over 50 measured formation enthalpies by 0.07 to 0.08 eV per atom and 147 volumes by 2.2% on average. Its competing phases and elements may have used any of our builds. Put on one zero, their energies agreed within 0.13 meV per atom in nine of ten, but about one magnetic run in fifty ended in another state."}, "notes": ["A learned potential took the relaxation's first steps, and DFT finished it. No distortion of lower symmetry was looked for, except any that an order of spins or orbitals brings, so the crystal may be unstable against one.", "The values with spin–orbit coupling rest on a further run, with no atom moved and the spins started along c. All the others leave it out. With Pa to Cm we haven't tested the coupling's effect on the formation energy against measurement, and it can differ much between functionals and between programs.", "The hull is built from a list of measured and predicted phases of these elements, in the same method. Most of those were relaxed by a learned potential and then loosely by DFT, which in a few left the potential's cell as it was.", "In our tests the cohesive energies of 22 transition metals missed by 0.4 eV per atom on average, and a compound carries its elements' errors in proportion.", "In our tests the cohesive energies of Th to Cm missed by up to 1 eV per atom.", "The states at the Fermi level are averaged over about 0.1 eV.", "A label such as Na1 counts that element's sites, in the structure's order.", "Our list of phases has no other structure of this formula, so none was compared.", "Few compounds of Pa have been made, so a missing competing phase is likelier than usual.", "A partly filled 5f shell has several states in r²SCAN, and a calculation can end in one that is up to 0.1 eV per atom above the lowest, with another gap and another ranking of the magnetic orders. In our tests, r²SCAN's volumes for metals with moments on uranium, plutonium or americium ran from 6% too small to 15% too large.", "Protactinium has no stable isotope, so this crystal is radioactive.", "DFT can miss strong correlation in the 5f bands of protactinium, so the real states at the Fermi level may be quite different.", "r²SCAN can give a metal moments that are too large, or that the real one lacks, and can choose the wrong order."], "caution": "Some of these results are doubtful; see the notes after them.", "values": {"formation_energy_eV_per_atom": -1.528, "energy_above_hull_meV_per_atom": 52, "cohesive_energy_eV_per_atom": 4.6, "band_gap_eV": 0.0, "states_at_fermi_level_per_eV_per_atom": 0.37, "unenhanced_sommerfeld_coefficient_mJ_per_K2_per_mol_of_atoms": 0.88, "density_g_per_cm3": 6.07, "volume_Å3_per_atom": 25.0, "magnetic_order": "antiferromagnetic", "kind_of_order_is_decided_in_this_method": true, "net_moment_μB_per_formula_unit": 0.0, "formation_energy_with_spin_orbit_eV_per_atom": -1.524, "band_gap_with_spin_orbit_eV": 0.0, "states_at_fermi_level_with_spin_orbit_per_eV_per_atom": 0.41, "dimensions_of_bonding": 3, "is_polar": false, "nearest_neighbours_Å": {"Zr–Se": 2.8, "Pa–Se": 2.87, "Na–Se": 2.95}, "neighbours": {"Na1": "6 Se (2 at 2.96 and 4 at 3.07 Å) [NaSe₆ octahedron, angles 82 to 98°]", "Na2": "6 Se at 2.95 to 3.03 Å [NaSe₆ octahedron, angles 81 to 97°]", "Pa": "6 Se (1 at 2.87, 2 at 2.89 and 3 at 2.93 Å) [PaSe₆ octahedron]", "Zr": "6 Se at 2.80 Å [ZrSe₆ octahedron, angles 87 to 93°]", "Se1": "1 Zr at 2.80 Å, 2 Pa at 2.89 Å and 3 Na (2 at 2.95 and 1 at 3.03 Å)", "Se2": "3 Pa at 2.93 Å and 3 Na (1 at 2.96 and 2 at 2.97 Å)", "Se3": "2 Zr at 2.80 Å, 1 Pa at 2.87 Å and 3 Na (1 at 2.96 and 2 at 3.07 Å)"}, "shortest_distances_of_other_pairs_Å": {"Pa–Zr": 3.95}, "lowest_mixture_of_other_formulas": [{"formula": "Na2PaSe3", "space_group": "C2/m", "share_of_atoms": 0.75, "formation_energy_eV_per_atom": -1.61, "structure_is_from": "OQMD"}, {"formula": "ZrSe", "space_group": "P-6m2", "share_of_atoms": 0.167, "formation_energy_eV_per_atom": -1.554, "structure_is_from": "the Materials Project"}, {"formula": "PaSe", "space_group": "C2/m", "share_of_atoms": 0.083, "formation_energy_eV_per_atom": -1.359, "structure_is_by_analogy": true}], "energy_above_that_mixture_meV_per_atom": 52}, "structure": {"cell": {"a": 18.382, "b": 4.021, "c": 8.534, "beta": 107.95}, "sites": [["Na", "2a", 0, 0, 0], ["Na", "4i", 0.3326, 0, 0.6685], ["Pa", "4i", 0.3363, 0, 0.1754], ["Zr", "2c", 0, 0, 0.5], ["Se", "4i", 0.1596, 0, 0.5791], ["Se", "4i", 0.1686, 0, 0.0767], ["Se", "4i", 0.5, 0, 0.7285]], "relaxed_in": "r²SCAN", "before_relaxation": {"source": "a calculated one from the Alexandria database", "space_group": "C2/m", "cell": {"a": 18.52, "b": 3.993, "c": 8.587, "beta": 109.57}, "sites": [["Na", "2a", 0, 0, 0], ["Na", "4i", 0.3321, 0, 0.6705], ["Pa", "4i", 0.338, 0, 0.1787], ["Zr", "2c", 0, 0, 0.5], ["Se", "4i", 0.1596, 0, 0.5785], ["Se", "4i", 0.17, 0, 0.0736], ["Se", "4i", 0.4995, 0, 0.7292]]}}, "notes_on_the_results": {"notes": ["Through its 6 Se, Na1 shares edges with 6 Na, 4 Pa and 2 Zr, and corners with 2 Pa and 4 Zr. Through its 6 Se, Na2 shares edges with 6 Na, 4 Pa and 2 Zr, and corners with 5 Pa and 1 Zr. Through its 6 Se, Pa shares edges with 6 Na, 4 Pa and 2 Zr, and corners with 6 Na. Through its 6 Se, Zr shares edges with 6 Na, 4 Pa and 2 Zr, and corners with 6 Na.", "The formation energy is relative to bcc Na, tetragonal Pa, ω-Zr (lower in r²SCAN than its usual form) and trigonal Se.", "The moments on protactinium are the spins alone, without the orbital moment, which opposes the spin and is usually as large or larger. The real moments on protactinium, and their order, may be quite different, and in many such metals they vanish."]}, "run_times": {"relaxation_and_ground_state": ["The learned potential PET-MAD, first guess at the structure, which DFT may not use (12 atoms): 10 s on 4 vCPUs (Intel Xeon).", "r²SCAN single point, 2 runs (12 atoms): 28 s (160 k-points, light settings) and 41 s (36 k-points, spin-polarised) on 4 vCPUs (Intel Xeon).", "r²SCAN single point, 14 runs (spin-polarised): from 20 s (24 atoms, 80 k-points, light settings) to 2.1 min (12 atoms, 160 k-points, light settings) on 16 vCPUs (Intel Xeon), summing to 12 min.", "r²SCAN relaxation (12 atoms, 160 k-points, spin-polarised, 5 steps): 2.2 min on 16 vCPUs (Intel Xeon).", "r²SCAN single point with band energies (24 atoms, 144 k-points, bands at 131 k-points, spin-polarised): 2.5 min on 16 vCPUs (Intel Xeon).", "r²SCAN single point with density of states (24 atoms, 48 k-points, 384-point k-mesh for the density of states, spin-polarised): 2.0 min on 16 vCPUs (Intel Xeon).", "r²SCAN+SOC single point with density of states (24 atoms, 48 k-points, 384-point k-mesh for the density of states): 4.5 min on 16 vCPUs (Intel Xeon).", "Together these used 6.4 vCPU-hours."]}}